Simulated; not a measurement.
{"formula": "GdPd2In", "space_group": "Fm-3m", "property": "magnetic ground state among collinear orders", "method": {"name": "r²SCAN", "program": "dft", "known_error": "On compounds whose moments are Gd's in our tests, it told rightly whether a magnet has a net moment or is an antiferromagnet in 74 of 88, and gave a net moment to 14 of the 68 antiferromagnets. Its competing phases and elements may have used one too. Put on one zero, their energies agreed within 0.13 meV per atom in nine of ten, but about one magnetic run in fifty ended in another state."}, "notes": ["The moments are spins alone, and a site's is that within a sphere whose radius is about 0.4 of its atom's shortest bond.", "A real form can lie above another if it is made at high pressure or temperature. DFT can also misrank two forms, as r²SCAN puts rutile above anatase, and hcp Co above bcc.", "r²SCAN can choose the wrong magnetic order in a metal."], "caution": "Some of these results are doubtful; see the notes after them.", "structure": {"cell": {"a": 6.794}, "sites": [["Gd", "4a", 0, 0, 0], ["Pd", "8c", 0.25, 0.25, 0.25], ["In", "4b", 0.5, 0.5, 0.5]], "relaxed_in": "r²SCAN", "starting_structure": "a measured one from the Crystallography Open Database"}, "values": {"magnetic_order": "antiferromagnetic", "kind_of_order_is_decided_in_this_method": true, "net_moment_μB_per_formula_unit": 0.0, "site_moments_μB": {"Gd": [7.06, -7.06]}, "list_of_orders": [{"order": "the ground state's order (spins opposed in 2/3 of the Gd–Gd pairs at 4.80 Å and none at 6.79 Å)", "energy_meV_per_magnetic_atom": -5.2}, {"order": "spins opposed in 2/3 of the Gd–Gd pairs at 4.80 Å and 1/3 at 6.79 Å", "energy_meV_per_magnetic_atom": -2.1}, {"order": "spins opposed in half of the Gd–Gd pairs at 4.80 Å and all at 6.79 Å", "energy_meV_per_magnetic_atom": -0.6}, {"order": "parallel spins", "energy_meV_per_magnetic_atom": 0}]}, "ground_state": {"method": "r²SCAN", "program": "dft", "energy_above_hull_meV_per_atom": 30}, "notes_on_the_results": {"notes": ["By their coarse meshes of k-points, the list's energies can be several meV off.", "The crystal lies 30 meV per atom above another structure of this formula, one built by analogy in space group P6_3/mmc.", "Spins are opposed in 2/3 of the Gd–Gd pairs at 4.80 Å and in none at 6.79 Å. The spins form alternating (100) layers, 3.4 Å apart.", "This is the lowest state found from four collinear starts. The list's distances and energies, per Gd, are from rougher runs with fewer k-points, on the structure relaxed from parallel spins. With the full k-points, and relaxed only where that promised a gain, this state lies 5.2 meV per Gd below parallel spins. Relaxing this order promised next to no gain, so its structure is the one to which the parallel start relaxed."]}}